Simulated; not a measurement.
{"formula": "BaN", "space_group": "C2/m", "property": "lattice thermal conductivity", "of": {"temperature_K": 300}, "method": {"name": "the phonons' Boltzmann equation with three-phonon, four-phonon and isotope scattering but none by spins, and wave-like tunnelling between branches, on forces from r²SCAN+rVV10", "program": "The DFT code, and phono3py 4.13, with our own scripts for the force constants, the four-phonon rates and the isotopes' scattering", "known_error": "In our test of r²SCAN near 300 K on 7 crystals with such strongly damped phonons, it was typically a factor of 1.4 from the measured value, and mostly too low. None of those was a metal or a magnet, or held hydrogen. Our first tests had four-phonon rates from the quartic constants alone. With this record's method, on r²SCAN's or r²SCAN+rVV10's forces from the DFT code, 68 crystals' conductivities near 300 K lay a median of 12% above their measured values, and missed them by a factor of 1.3 on average. Most of those have no molecular ion."}, "notes": ["The conductivity is a mean over directions, for the perfect lattice as it is at 0 K, whether or not that survives to this temperature.", "The strongest bonds set the cubic forces' share, which says little of a loosely held atom.", "The carriers' medians are weighted by the heat that each mode carries, and that of the free path needn't be the product of the other two. These medians follow whichever modes still carry the heat, so more scattering can raise them.", "Branches are counted from the lowest at each wavevector.", "The phonons' mesh has 1,350 wavevectors, and a listed mode's share of the heat is that of all its equivalent wavevectors together. The modes nearest Γ also stand for the longer waves that the mesh misses, so their shares, and those of the lowest frequencies, depend on the mesh.", "Tunnelling between branches is in the conductivity, and is left out of the shares of the heat and of the medians.", "An element's sites are numbered in the order in which the structure lists them.", "The heat capacity and the diffusivity too are the vibrations' alone.", "Wavevectors q are in the reciprocal axes of the conventional cell.", "The remaining notes are on the crystal's structure and ground state.", "r²SCAN+rVV10 can choose the wrong magnetic order, or give one to a crystal that really has none."], "caution": "Some of these results are doubtful; see the notes after them.", "structure": {"cell": {"a": 14.244, "b": 3.953, "c": 6.813, "beta": 91.01}, "sites": [["Ba", "4i", 0.1443, 0, 0.4104], ["Ba", "4i", 0.3577, 0, 0.0912], ["N", "4i", 0.238, 0, 0.7521], ["N", "4i", 0.4846, 0, 0.4151]], "relaxed_in": "r²SCAN+rVV10", "starting_structure": "a guess, made by putting other elements into another crystal's structure, and relaxing or resizing it with learned potentials"}, "values": {"conductivity_W_per_m_K": 2.3, "conductivity_by_axis_W_per_m_K": {"a": 1.8, "b": 2.9, "c": 2.0}, "principal_conductivities_W_per_m_K": [1.5, 2.3, 2.9], "isotopically_pure_conductivity_W_per_m_K": 2.3, "conductivity_in_100_nm_grains_W_per_m_K": 1.8, "conductivity_by_axis_within_one_100_nm_grain_W_per_m_K": {"a": 1.2, "b": 2.5, "c": 1.6}, "frequency_below_which_heat_is_carried_in_100_nm_grains_cm-1": {"50%": 50, "90%": 204}, "percent_of_heat_by_the_lowest_three_branches_in_100_nm_grains": 63, "lattice_thermal_diffusivity_mm2_per_s": 1.5, "isochoric_heat_capacity_MJ_per_m3_K": 1.55, "heat_carriers": {"median_free_path_nm": 17, "median_speed_km_per_s": 1.9, "median_lifetime_ps": 9.0, "percent_of_heat_capacity_that_carries_half_the_heat": 2.0}, "frequency_below_which_heat_is_carried_cm-1": {"50%": 40, "90%": 116}, "percent_of_heat_by_frequency_cm-1": {"0 to 50": 61, "50 to 100": 26, "100 to 150": 5, "150 to 200": 1, "200 to 250": 2, "250 to 300": 2, "over 300": 4}, "percent_of_heat_by_branch": {"1": 25, "2": 23, "3": 23, "4": 3, "5": 3, "6": 2, "7 to 24": 21}, "modes_that_carry_the_most_heat": [{"branch": 3, "at": "q = (1/5, 0, 0)", "equivalent_wavevectors": 2, "frequency_cm-1": 17, "speed_km_per_s": 3.7, "lifetime_ps": 84, "percent_of_heat": 2.8}, {"branch": 1, "at": "q = (1/5, 0, 0)", "equivalent_wavevectors": 2, "frequency_cm-1": 9, "speed_km_per_s": 2.3, "lifetime_ps": 120, "percent_of_heat": 1.6}, {"branch": 2, "at": "q = (1/5, 1/15, 0)", "equivalent_wavevectors": 4, "frequency_cm-1": 16, "speed_km_per_s": 2.2, "lifetime_ps": 58, "percent_of_heat": 1.4}, {"branch": 3, "at": "q = (0, 1/15, 1/9)", "equivalent_wavevectors": 4, "frequency_cm-1": 27, "speed_km_per_s": 3.3, "lifetime_ps": 22, "percent_of_heat": 1.3}, {"branch": 3, "at": "q = (0, 1/15, 0)", "equivalent_wavevectors": 2, "frequency_cm-1": 20, "speed_km_per_s": 3.5, "lifetime_ps": 34, "percent_of_heat": 1.3}, {"branch": 3, "at": "q = (0, 0, 1/9)", "equivalent_wavevectors": 2, "frequency_cm-1": 19, "speed_km_per_s": 3.9, "lifetime_ps": 28, "percent_of_heat": 1.3}, {"branch": 1, "at": "q = (1/5, 1/15, 0)", "equivalent_wavevectors": 4, "frequency_cm-1": 14, "speed_km_per_s": 2.2, "lifetime_ps": 52, "percent_of_heat": 1.2}, {"branch": 1, "at": "q = (0, 1/15, 0)", "equivalent_wavevectors": 2, "frequency_cm-1": 11, "speed_km_per_s": 1.9, "lifetime_ps": 110, "percent_of_heat": 1.2}], "heat_capacity_weighted_anharmonic_linewidth_percent_of_frequency": 4.4, "cubic_forces_at_classical_thermal_displacements_percent_of_harmonic": 22, "four_phonon_percent_of_heat_carrying_phonons_scattering": 12, "tunnelling_percent_of_conductivity": 9}, "ground_state": {"method": "r²SCAN+rVV10", "program": "dft", "energy_above_hull_meV_per_atom": 22, "magnetic_order": "antiferromagnetic"}, "notes_on_the_results": {"notes": ["The force constants were fitted to the forces in 86 randomly displaced supercells, without the long-range forces of Born charges, which couldn't be calculated.", "The isotopes' scattering is by Tamura's formula, with each atom's density of modes from our own sum over 41,666 wavevectors, in place of phono3py's widths.", "The four-phonon rates are our own sum of the golden rule. Beside the quartic constants, their amplitude has the cubic ones in second order, which cancel much of the quartic term where stiff bonds swing.", "Resonances, which the three-phonon rates already count, are subtracted from the four-phonon ones, and a rate that then falls below zero is set to zero.", "The direction of the lowest principal value lies 35° from a.", "The forces are those of the antiferromagnetic state that was calculated, at 0 K. Its spins then have less symmetry than the crystal, so the fit averages the force constants over their domains, and misses the harmonic forces by 1.7%. Heat that the spins carry is left out, and so is their scattering of phonons. That scattering would lower the lattice's part, above all where the spins are disordered. In our test at 300 K, MnF₂, MnO and MnTe, and NiO and Fe₂O₃ with a U, came out at 0.7 to 1.4 times their measured conductivities, but Cr₂O₃ at 3.4 times.", "The conductivity would be 14% higher without four-phonon scattering, and 1% lower in the relaxation-time approximation.", "Our own correction for the longest sound waves, which phono3py's mesh samples poorly, gives 8% of the conductivity.", "The grains' walls are taken to scatter every phonon. The conductivity in grains includes 0.20 W/(m K) of tunnelling, which was calculated again with the walls' scattering added to the modes' widths. The values by axis within one grain include tunnelling.", "Tunnelling isn't calculated again for the mean values without four-phonon scattering and with one isotope of each element, but is held at 0.20 W/(m K).", "By the fitted force constants, the lowest optical mode at Γ is 63 cm⁻¹, moving the atoms mostly along b, with 97% of its kinetic energy on Ba (50% on Ba2 and 47% on Ba1); and the lowest mode of the waves that double the cell, at q = (0, 0, 1/2), is 25 cm⁻¹, with 88% of its kinetic energy on Ba (62% on Ba1 and 27% on Ba2) and 12% on N. Under 40 cm⁻¹ the fit can be off by tens of cm⁻¹, and can hide a weak instability. A mode can be low because its atoms are heavy, so these shares needn't show which atom is held most loosely.", "At 300 K its phonons are strongly damped. Heat then also shifts their frequencies, which is left out, and can change the value by a third or more.", "A separate calculation of its harmonic spectrum, by frozen waves, found no imaginary mode at its own wavevectors.", "The remaining notes are on the crystal's structure and ground state.", "Only estimates put some other structures of this formula higher, so one may still be lower. They rest partly on a stored DFT result in the DFT code's r²SCAN, shifted by a fit to the scale of the DFT code's r²SCAN+rVV10, and partly on a structure that a learned potential relaxed, and DFT didn't.", "Where a spin is spread over several atoms, as here, the gap in r²SCAN+rVV10 was typically about half of HSE06's in our tests."]}, "run_times": {"this_property": ["Drawing of randomly displaced supercells: 2 s on 4 vCPUs (AMD EPYC).", "r²SCAN+rVV10 single point, 90 runs (spin-polarised): from 13 s (48 atoms, 6 k-points) to 86 s (80 atoms, 12 k-points) on 16 vCPUs (AMD EPYC), summing to 51 min.", "PBEsol single point (16 atoms, 3×3×3 k-mesh, spin-polarised): 10 s on 4 vCPUs (AMD EPYC).", "PBEsol single point (16 atoms, 120 k-points, spin-polarised): 19 s on 16 vCPUs (AMD EPYC).", "PBEsol relaxation (16 atoms, 4×4×4 k-mesh, spin-polarised, 6 steps): 14 s on 16 vCPUs (AMD EPYC).", "PBEsol single point with band energies, 3 runs (16 atoms, 120 k-points, spin-polarised): from 17 s (bands at 30 k-points) to 31 s (bands at 204 k-points) on 16 vCPUs (AMD EPYC), summing to 66 s.", "phono3py and our own script, phonon Boltzmann transport with three-phonon scattering and randomly sampled four-phonon processes, after a fit of force constants to given forces (8 atoms, 1,350 three-phonon q-points): 22 min on 16 vCPUs (AMD EPYC).", "Together these used 20 vCPU-hours."]}}